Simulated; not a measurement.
{"formula": "Sr3MgGe2O8", "space_group": "P-3m1", "property": "relaxed structure and formation energy", "method": {"name": "r²SCAN", "program": "dft", "known_error": "On oxides and halides in our tests, it missed measured formation enthalpies by 0.07 eV per atom and volumes by 1% on average. Its competing phases and elements may have used any of our builds. Put on one zero, their energies agreed within 0.13 meV per atom in nine of ten, but about one magnetic run in fifty ended in another state."}, "notes": ["A learned potential took the relaxation's first steps, and DFT finished it. No distortion of lower symmetry was looked for, except any that an order of spins or orbitals brings, so the crystal may be unstable against one.", "The hull is built from a list of measured and predicted phases of these elements, in the same method. Most of those were relaxed by a learned potential and then loosely by DFT, which in a few left the potential's cell as it was.", "A label such as Sr1 counts that element's sites, in the structure's order.", "The formation energy is relative to fcc Sr (ferromagnetic in r²SCAN, unlike the real metal; the moments lower that metal by about 8 meV per Sr atom), hcp Mg, diamond Ge and O₂ molecules.", "The gap in r²SCAN is typically 20 to 30% too narrow, by our tests."], "caution": "Some of these results are doubtful; see the notes after them.", "values": {"formation_energy_eV_per_atom": -2.685, "energy_above_hull_meV_per_atom": 19, "cohesive_energy_eV_per_atom": 5.37, "band_gap_eV": 4.65, "gap_is_direct": true, "least_direct_gap_eV": 4.65, "density_g_per_cm3": 4.91, "volume_Å3_per_atom": 13.53, "magnetic_order": "none", "dimensions_of_bonding": 3, "is_polar": false, "nearest_neighbours_Å": {"Ge–O": 1.71, "Mg–O": 2.07, "Sr–O": 2.29}, "neighbours": {"Sr1": "12 O (6 at 2.76 and 6 at 3.22 Å) [distorted SrO₁₂ icosahedron]", "Sr2": "10 O (1 at 2.29, 6 at 2.80 and 3 at 2.81 Å)", "Mg": "6 O at 2.07 Å [MgO₆ octahedron, angles 85 to 95°]", "Ge": "4 O (1 at 1.71 and 3 at 1.76 Å) [GeO₄ tetrahedron, angles 104 to 115°]", "O1": "1 Ge at 1.71 Å and 4 Sr (1 at 2.29 and 3 at 3.22 Å)", "O2": "1 Ge at 1.76 Å, 1 Mg at 2.07 Å and 4 Sr (1 at 2.76, 2 at 2.80 and 1 at 2.81 Å)"}, "shortest_distances_of_other_pairs_Å": {"Sr–Ge": 3.05, "Sr–Mg": 3.38, "Mg–Ge": 3.8, "Sr–Sr": 3.82}, "lowest_mixture_of_other_formulas": [{"formula": "Sr2GeO4", "space_group": "Pna2_1", "share_of_atoms": 0.5, "formation_energy_eV_per_atom": -2.746, "structure_is_from": "the Materials Project"}, {"formula": "Sr2MgGe2O7", "space_group": "P-42_1m", "share_of_atoms": 0.429, "formation_energy_eV_per_atom": -2.612, "structure_is_from": "the Materials Project"}, {"formula": "MgO", "space_group": "Fm-3m", "share_of_atoms": 0.071, "formation_energy_eV_per_atom": -2.973, "structure_is_from": "the Materials Project"}], "energy_above_that_mixture_meV_per_atom": 19}, "structure": {"cell": {"a": 5.572, "c": 7.047}, "sites": [["Sr", "1a", 0, 0, 0], ["Sr", "2d", "1/3", "2/3", 0.354], ["Mg", "1b", 0, 0, 0.5], ["Ge", "2d", "1/3", "2/3", 0.7865], ["O", "2d", "1/3", "2/3", 0.0288], ["O", "6i", 0.1674, 0.8326, 0.6825]], "relaxed_in": "r²SCAN", "before_relaxation": {"source": "a calculated one from the Alexandria database", "space_group": "P-3m1", "cell": {"a": 5.646, "c": 7.114}, "sites": [["Sr", "1a", 0, 0, 0], ["Sr", "2d", "1/3", "2/3", 0.3523], ["Mg", "1b", 0, 0, 0.5], ["Ge", "2d", "1/3", "2/3", 0.7869], ["O", "2d", "1/3", "2/3", 0.0287], ["O", "6i", 0.1674, 0.8326, 0.6826]]}}, "notes_on_the_results": {"notes": ["Through its 12 O, Sr1 shares faces with 6 Sr and 2 Mg, edges with 6 Sr and 6 Ge, and corners with 6 Sr. Through its 10 O, Sr2 shares faces with 6 Sr, 3 Mg and 1 Ge, edges with 3 Ge, and corners with 9 Sr and 1 Ge. Through its 6 O, Mg shares faces with 8 Sr, and corners with 6 Ge. Through its 4 O, Ge shares a face with 1 Sr, edges with 6 Sr, and corners with 1 Sr and 3 Mg.", "Another structure of this formula, one built by analogy with a form of Sr₃MgSi₂O₈, in space group C2/c, lies 19 meV per atom below the crystal. That structure has a formation energy of −2.704 eV per atom and 13.6 Å³ per atom, and is listed with 28 atoms in its primitive cell. On its own mesh of k-points, that structure's gap is 4.7 eV in r²SCAN.", "No moments survive from a start with parallel spins.", "The band gap is direct, at Γ."]}, "run_times": {"relaxation_and_ground_state": ["The learned potential PET-MAD, first guess at the structure, which DFT may not use (14 atoms): 12 s on 4 vCPUs (AMD EPYC).", "r²SCAN single point, 2 runs (14 atoms): 11 s (4×4×4 k-mesh, spin-polarised) and 13 s (288 k-points) on 4 vCPUs (AMD EPYC).", "r²SCAN relaxation (14 atoms, 4×4×4 k-mesh, 5 steps): 11 s on 4 vCPUs (AMD EPYC).", "r²SCAN single point with band energies, 2 runs (14 atoms, 4×4×4 k-mesh): 6 s (bands at 7 k-points) and 9 s (bands at 38 k-points) on 4 vCPUs (AMD EPYC).", "Together these used 4.1 vCPU-minutes."]}}